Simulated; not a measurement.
{"formula": "MoCoB", "space_group": "Pnma", "property": "Seebeck coefficient against doping and temperature", "of": {"carriers": "holes"}, "method": {"name": "Boltzmann equation at a constant relaxation time, on r²SCAN's bands with spin–orbit coupling", "program": "The DFT code and BoltzTraP2 26.3.1", "known_error": "In our tests on six undoped semimetals at 300 K, it had the wrong sign in four, and missed the measured coefficients by 9 to 177 μV/K. In later tests with the DFT code on ScAs and WSi₂, whose bands overlap by over 1 eV, it had the right signs, and missed their small coefficients by up to 7 μV/K. Our only test on a doped crystal whose bands overlap by over 0.1 eV in r²SCAN was Cu₃SbSe₄, which is really a semiconductor, and there it missed measured coefficients by up to 340 μV/K."}, "notes": ["Each mass is that of one parabolic band with as many holes and the same conductivity or Seebeck coefficient. Those are of the holes alone, and count the undoped crystal's own among them.", "The values without an axis are for grains of all orientations side by side.", "While one sign of carrier conducts, the coefficient depends on how the relaxation time changes with energy, and not on its length. The second set of values has scattering in proportion to the density of states, which in doped crystals missed measurements by more, nearly always falling short, and sometimes had the wrong sign. Among undoped semimetals it had the measured sign in CoSi, NbP, NbAs, TaAs and ScAs, but on r²SCAN's bands not in Fe₂VAl.", "Doping only moves the Fermi level in the static crystal's bands, which is crude at 10²¹ per cm³. Phonon drag and polarons are left out, and whether the crystal can be so doped or so heated isn't calculated.", "The remaining notes are on the crystal's structure and ground state.", "r²SCAN puts the magnetic metals Cr, Fe and Co too low in energy beside many of their compounds, so one that has been made can seem unstable, most of all where that element is among its competing phases."], "caution": "Some of these results are doubtful; see the notes after them.", "structure": {"cell": {"a": 5.708, "b": 3.223, "c": 6.565}, "sites": [["Mo", "4c", 0.027, 0.25, 0.174], ["Co", "4c", 0.143, 0.25, 0.5577], ["B", "4c", 0.2732, 0.25, 0.8755]], "relaxed_in": "r²SCAN", "starting_structure": "a measured one from the Crystallography Open Database"}, "values": {"net_doping_per_cm3": [1e+18, 1e+19, 1e+20, 1e+21], "seebeck_coefficient_microvolt_per_K": {"300 K": [7, 7, 8, 19], "600 K": [7, 7, 9, 20], "900 K": [4, 4, 5, 15]}, "seebeck_coefficient_with_scattering_by_density_of_states_microvolt_per_K": {"300 K": [7, 7, 5, -8], "600 K": [4, 4, 3, -4], "900 K": [-1, -1, -2, -4]}, "seebeck_coefficient_by_axis_microvolt_per_K": {"a": {"300 K": [2, 2, 5, 30], "600 K": [1, 1, 3, 24], "900 K": [-3, -2, -1, 11]}, "b": {"300 K": [-3, -2, -2, 5], "600 K": [-4, -4, -3, 6], "900 K": [-5, -5, -4, 5]}, "c": {"300 K": [26, 26, 26, 27], "600 K": [30, 31, 31, 37], "900 K": [26, 26, 27, 35]}}, "conductivity_over_relaxation_time_1e18_per_ohm_m_s": {"300 K": [73, 73, 74, 80], "600 K": [83, 83, 83, 86], "900 K": [94, 94, 94, 95]}, "conductivity_over_relaxation_time_by_axis_1e18_per_ohm_m_s": {"a": {"300 K": [54, 54, 54, 60], "600 K": [69, 69, 69, 71], "900 K": [82, 82, 82, 83]}, "b": {"300 K": [100, 100, 100, 100], "600 K": [110, 110, 110, 110], "900 K": [120, 120, 120, 120]}, "c": {"300 K": [64, 64, 65, 76], "600 K": [70, 70, 70, 76], "900 K": [78, 78, 78, 81]}}, "undoped_seebeck_coefficient_microvolt_per_K": {"300 K": 7, "600 K": 7, "900 K": 4}, "undoped_seebeck_coefficient_with_scattering_by_density_of_states_microvolt_per_K": {"300 K": 7, "600 K": 4, "900 K": -1}, "undoped_seebeck_coefficient_by_axis_microvolt_per_K": {"a": {"300 K": 2, "600 K": 1, "900 K": -3}, "b": {"300 K": -3, "600 K": -4, "900 K": -5}, "c": {"300 K": 26, "600 K": 30, "900 K": 26}}, "undoped_conductivity_over_relaxation_time_1e18_per_ohm_m_s": {"300 K": 73, "600 K": 83, "900 K": 94}, "undoped_conductivity_over_relaxation_time_by_axis_1e18_per_ohm_m_s": {"a": {"300 K": 54, "600 K": 69, "900 K": 82}, "b": {"300 K": 100, "600 K": 110, "900 K": 120}, "c": {"300 K": 64, "600 K": 70, "900 K": 78}}, "undoped_carriers_of_each_sign_per_cm3": {"300 K": 1.2e+21, "600 K": 1.6e+21, "900 K": 2.2e+21}, "fermi_level_below_the_valence_band_top_eV": {"300 K": [0.41, 0.41, 0.42, 0.46], "600 K": [0.41, 0.41, 0.42, 0.45], "900 K": [0.41, 0.41, 0.41, 0.44]}, "conductivity_mass_in_electron_masses": {"300 K": [0.83, 0.83, 0.83, 0.9], "600 K": [0.99, 0.99, 0.99, 1.1], "900 K": [1.2, 1.2, 1.3, 1.3]}, "seebeck_mass_in_electron_masses": {"300 K": [2.1, 2.1, 2.1, 2.5], "600 K": [2.3, 2.3, 2.3, 2.5], "900 K": [2.5, 2.5, 2.6, 2.7]}, "highest_power_factor_over_relaxation_time_1e10_W_per_m_K2_s": {"300 K": 2.7, "600 K": 3.4, "900 K": 2.1}, "doping_at_that_power_factor_per_cm3": {"300 K": 1e+21, "600 K": 1e+21, "900 K": 1e+21}, "seebeck_coefficient_at_that_power_factor_microvolt_per_K": {"300 K": 19, "600 K": 20, "900 K": 15}, "overlap_of_these_bands_eV": 0.66}, "ground_state": {"method": "r²SCAN", "program": "dft", "energy_above_hull_meV_per_atom": 5, "magnetic_order": "none"}, "notes_on_the_results": {"notes": ["The undoped crystal's own electrons and holes change the coefficient by 10 μV/K or more up to 10²¹ per cm³ at 300 K, up to 10²¹ at 600 K and up to 10²¹ at 900 K, and the second set's often at heavier doping and lower temperature too. Those values hang on the overlap, and on giving electrons and holes the same relaxation time. r²SCAN can close a real gap. HSE06 gives these bands no gap.", "The bands have an overlap of 0.66 eV, against an overlap of 0.70 eV without spin–orbit coupling. A narrow gap or an overlap can change much with the method, and these results with it.", "Within 0.3 eV of their top, the valence bands have maxima at Γ (one valley) and at a point near k = (0.01, 0.01, 0.48) (one valley, 0.27 eV lower). Here k is in the reciprocal axes of the conventional cell. Valleys with a barrier of under 15 meV between them count as one.", "BoltzTraP2 interpolated the bands from 826 k-points that symmetry leaves distinct, and misses further points in and around the overlap by about 5 meV.", "If the real crystal has a gap, even HSE06 may leave it too narrow or closed, since the structure was relaxed without one, which can move the bonds that set it.", "The undoped values hang on the overlap, and the coefficient above all on the assumption that electrons and holes have the same relaxation time. At 900 K the two sets disagree even in its sign, so the bands alone don't settle it.", "The highest power factor is sought among the dopings of 10¹⁷ to 10²¹ per cm³ that give the coefficient the carriers' own sign, and leave the Fermi level within 0.5 eV of the overlap. At 300, 600 and 900 K it is still rising at one of those limits. At 300, 600 and 900 K its coefficient is under 100 μV/K in size, so the carriers' own conduction of heat would leave a poor thermoelectric."]}, "run_times": {"this_property": ["r²SCAN+SOC single point with band energies, 5 runs (12 atoms, 450 k-points): from 32 s (bands at 69 k-points) to 56 s (bands at 254 k-points) on 16 vCPUs (AMD EPYC), summing to 3.3 min.", "BoltzTraP2, band interpolation and Boltzmann transport (12 atoms, 20 bands, 826 irreducible k-points): 36 s on 4 vCPUs (Intel Xeon).", "BoltzTraP2, band interpolation and search for valleys (12 atoms, 20 bands, 826 irreducible k-points): 26 s on 4 vCPUs (Intel Xeon).", "Together these used 57 vCPU-minutes."]}}